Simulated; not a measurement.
{"molecule": "Zr(OH)4", "what": "How tetrahydroxozirconium ionises, takes up an electron and breaks into ions, in the gas", "formula": "H4O4Zr", "ligands": {"OH": "hydroxo"}, "about": "Each species is calculated as one molecule in vacuum, in its lowest form found. Molecules are chosen to fill series, and some have never been made.", "series": ["The ions of M(OH)4, in the gas", "The ions of Zr(OH)3X, in the gas", "The ions of ZrX4, in the gas", "The ions of ZrF₄₋ₙ(OH)ₙ, in the gas", "The ions of ZrCl₄₋ₙ(OH)ₙ, in the gas", "The ions of Zr(NMe2)₄₋ₙ(OH)ₙ, in the gas", "The ions of Zr(OH)ₙ, in the gas", "Ions by the loss of OH from M(OH)4, in the gas", "Ions by the loss of OH from Zr(OH)3X, in the gas", "Ions by the loss of X from Zr(OH)3X, in the gas", "Ions by the loss of X from ZrX4, in the gas", "Ions by the loss of OH from ZrF₄₋ₙ(OH)ₙ, in the gas", "Ions by the loss of OH from ZrCl₄₋ₙ(OH)ₙ, in the gas", "Ions by the loss of OH from Zr(NMe2)₄₋ₙ(OH)ₙ, in the gas", "Ions by the loss of OH from Zr(OH)ₙ, in the gas"], "method": {"program": "PySCF 2.15.1, with density fitting. Our own code converges most of its orbitals, by direct minimisation, moves the atoms, and does some of its sums in a faster order.", "structures": "Relaxed in ωB97X-D3(BJ) and def2-TZVP (def2-SVP on C and H past 12 atoms), with core potentials beyond Kr, and with diffuse s and p functions for an anion. Differences of its forces gave the harmonic vibrations. Hirshfeld's charges and spins rest on spherical, spin-restricted Hartree–Fock atoms in their ground configurations, with fractional fillings.", "search": "A neutral's shapes, conformers and spins were searched with the learned potential OrbMol-v2, and then with DFT. Each ion was relaxed in its likely spins, first in def2-SVP, from the neutral's structure, from forms that the potential proposed and, with up to 8 atoms, from stretched and bent ones. It's the lowest form that any start reached, even if its bonds changed. Other isomers weren't searched for, and may lie lower.", "energies": "Differences of single points on those structures, with all electrons and scalar relativity (X2C), in x2c-TZVPPall with diffuse s, p and d functions (on H, x2c-TZVPall with a diffuse s). Each electronic state is the lowest found in ωB97X-D3(BJ), and the other methods start from it. Open shells are unrestricted, and so is a singlet where that was found to lower it. The main method is ωB97M-V, whose VV10 term is added after convergence, and B2GP-PLYP is a double hybrid. Each species has the spin that is lowest in ωB97M-V, unless all three other functionals put another lower. PBE0, and r²SCAN more so, tend to spread a hole or an extra electron too widely, which makes such ions too stable. An anion counts only if it holds its electron, in ωB97M-V and at its own structure, since the energy of one that doesn't depends on the basis.", "CCSD(T)": "On BHandHLYP's determinant of the same state, in x2c-QZVPPall with diffuse s to f functions (on H, x2c-TZVPPall with diffuse s and p). The empty orbitals are cut to the natural ones with fillings over about 10⁻⁴, and MP2 adds the rest. The valence is correlated, with the outer core of groups 1 to 12 and the filled d shell of groups 13 and 14. It isn't extrapolated to a complete basis.", "shared_terms": "Every method's value includes the same spin–orbit shift, from two-component X2C with Boettger's screening, in a split-valence basis, with 30% exact and 70% non-collinear Slater exchange, whose spin part is scaled where a transition metal's spin would otherwise change. In tests that scaling itself lowered a state by up to 0.14 eV (2% of an ionisation energy), and which states had it isn't recorded. The shift can also miss much of a degenerate level's lowering, which matters most in small radicals of heavy metals. Adiabatic values and thresholds are for 0 K, with the same unscaled zero-point energies. Vertical ones have none. An affinity is positive where the anion lies below the neutral.", "neutrals_whose_search_was_refined_in_PBE0-D3(BJ)_in_dft": ["Zr(OH)4", "Zr(OH)3", "OH"]}, "checks_against_measurements": ["On 24 measured vertical ionisation energies of transition metals' compounds (d⁰ and d¹⁰ halides and oxides, metallocenes and two carbonyls), ωB97M-V is off by a mean of 0.22 eV (2.3%), which passes the limit of 5% that was set beforehand, as do its trends. It had no case like this one, so this counts as unchecked.", "On 23 measured adiabatic ionisation energies of transition metals' compounds (small oxides, carbonyls, Cp compounds and three monofluorides), ωB97M-V is off by a mean of 0.22 eV (2.9%), which passes the limit of 5% that was set beforehand, as do its trends. It had no case like this one, so this counts as unchecked.", "On 16 measured thresholds of dissociative ionisation (of halomethanes, three hydrides and three carbonyls), ωB97M-V is off by a mean of 0.25 eV (2.1%), which passes the limit of 3% that was set beforehand, as do its trends. It had no case like this one, so this counts as unchecked.", "Vertical affinities and the other thresholds have no check of their own."], "check_of_the_search": "120 of these molecules, of up to 25 atoms, were drawn at random and calculated again from other starts, with twice the search. Of 63 main-group ones, 59 kept their ionisation energies and adiabatic affinity within 0.05 eV (about 0.5% of an ionisation energy), and in 1 a value changed by over 0.2 eV or only one search found the ion. Of 57 with a transition metal, 54 kept their ionisation energies and adiabatic affinity within 0.05 eV (about 0.5% of an ionisation energy), and in none a value changed by over 0.2 eV or only one search found the ion.", "check_in_a_second_code": "Psi4 1.11 repeated ωB97M-V's single points for 56 small molecules drawn at random, from its own first guess and with no search for the electronic state. Of 99 adiabatic ionisation energies and affinities, 88 agree within 0.02 eV (about 0.2% of an ionisation energy, or 1% of an affinity), and 9 differ by over 0.1 eV. In 8 of those Psi4's total energies are the higher, as they would be if it stopped in a higher state. The median difference is 0.3 meV. ", "ionisation": {"vertical_ionisation_energy": {"eV": {"ωB97M-V": 11.06, "PBE0-D3(BJ)": 10.51, "r²SCAN-D4": 10.05, "B2GP-PLYP-D3(BJ)": 11.06, "CCSD(T)": 11.18}, "agreement": "They agree on its sign, and span 1.13 eV (10% of ωB97M-V's).", "of_which_eV": {"spin–orbit": 0.0}}, "adiabatic_ionisation_energy": {"eV": {"ωB97M-V": 10.33, "PBE0-D3(BJ)": 10.09, "r²SCAN-D4": 9.94, "B2GP-PLYP-D3(BJ)": 10.4, "CCSD(T)": 10.51}, "agreement": "They agree on its sign, and span 0.57 eV (6% of ωB97M-V's).", "of_which_eV": {"zero-point": 0.09, "spin–orbit": 0.0}}, "the_ion's_relaxation_from_the_neutral's_structure_in_ωB97M-V_eV": -0.82, "the_orbital_that_is_emptied_in_ωB97M-V": {"percent_on": {"O 2p": 99}, "rms_radius_Å": 2.0, "without_that_electron_it_is_a": "doublet"}}, "attachment": {"notes": ["At the neutral's structure, Zr(OH)4⁻ isn't bound in these calculations, so no vertical affinity is given.", "The lowest form found of Zr(OH)4⁻ doesn't hold its electron in ωB97M-V."]}, "breaking": {"a_threshold_is": "The least energy that an electron has to bring, for two parts at rest in their lowest forms. An ion can appear later than that, since no barrier or rate of breaking is calculated, and attachment happens only at the molecule's resonances, which aren't calculated either. A negative threshold means that the step gives out energy. To break a bond into neutrals or an ion pair, an electron usually has to excite the molecule first, which can take several eV more than the energy given. Only the breaks that are listed were calculated, and another, such as one within a ligand or the loss of H2 or HX, may need less.", "breaks": [{"parts": [{"species": "Zr(OH)3", "name": "trihydroxozirconium", "spins": {"Zr(OH)3": "doublet", "Zr(OH)3⁺": "singlet", "Zr(OH)3⁻": "singlet"}, "in_ωB97M-V_eV": {"adiabatic ionisation energy": 6.32, "adiabatic electron affinity": 0.22}}, {"species": "OH", "name": "hydroxyl radical", "spins": {"OH": "doublet", "OH⁺": "triplet", "OH⁻": "singlet"}, "in_ωB97M-V_eV": {"adiabatic ionisation energy": 12.98, "adiabatic electron affinity": 1.7}}], "thresholds": [{"bond dissociation energy at 0 K": "Zr(OH)4 → Zr(OH)3 + OH", "eV": {"ωB97M-V": 5.39, "PBE0-D3(BJ)": 5.23, "r²SCAN-D4": 5.24, "B2GP-PLYP-D3(BJ)": 5.4, "CCSD(T)": 5.42}, "agreement": "They agree on its sign, and span 0.19 eV (4% of ωB97M-V's).", "of_which_eV": {"zero-point": -0.06, "spin–orbit": 0.0}}, {"dissociative ionisation": "e⁻ + Zr(OH)4 → Zr(OH)3⁺ + OH + 2 e⁻", "eV": {"ωB97M-V": 11.71, "PBE0-D3(BJ)": 11.55, "r²SCAN-D4": 11.57, "B2GP-PLYP-D3(BJ)": 11.75, "CCSD(T)": 11.81}, "agreement": "They agree on its sign, and span 0.26 eV (2% of ωB97M-V's).", "of_which_eV": {"zero-point": -0.01, "spin–orbit": 0.0}, "dissociation_energy_of_Zr(OH)4⁺_into_these_in_ωB97M-V_eV": 1.37}, {"dissociative ionisation": "e⁻ + Zr(OH)4 → Zr(OH)3 + OH⁺ + 2 e⁻", "eV": {"ωB97M-V": 18.36, "PBE0-D3(BJ)": 18.18, "r²SCAN-D4": 18.23, "B2GP-PLYP-D3(BJ)": 18.33, "CCSD(T)": 18.34}, "agreement": "They agree on its sign, and span 0.18 eV (1% of ωB97M-V's).", "of_which_eV": {"zero-point": -0.1, "spin–orbit": 0.0}, "dissociation_energy_of_Zr(OH)4⁺_into_these_in_ωB97M-V_eV": 8.03}, {"dissociative attachment": "e⁻ + Zr(OH)4 → Zr(OH)3⁻ + OH", "eV": {"ωB97M-V": 5.16, "PBE0-D3(BJ)": 5.01, "r²SCAN-D4": 5.06, "B2GP-PLYP-D3(BJ)": 5.12, "CCSD(T)": 5.04}, "agreement": "They agree on its sign, and span 0.15 eV (3% of ωB97M-V's).", "of_which_eV": {"zero-point": -0.13, "spin–orbit": 0.0}}, {"dissociative attachment": "e⁻ + Zr(OH)4 → Zr(OH)3 + OH⁻", "eV": {"ωB97M-V": 3.68, "PBE0-D3(BJ)": 3.65, "r²SCAN-D4": 3.63, "B2GP-PLYP-D3(BJ)": 3.66, "CCSD(T)": 3.64}, "agreement": "They agree on its sign, and span 0.05 eV (1% of ωB97M-V's).", "of_which_eV": {"zero-point": -0.06, "spin–orbit": 0.0}}, {"ion pair": "e⁻ + Zr(OH)4 → Zr(OH)3⁺ + OH⁻ + e⁻", "eV": {"ωB97M-V": 10.0, "PBE0-D3(BJ)": 9.98, "r²SCAN-D4": 9.96, "B2GP-PLYP-D3(BJ)": 10.01, "CCSD(T)": 10.03}, "agreement": "They agree on its sign, and span 0.07 eV (1% of ωB97M-V's).", "of_which_eV": {"zero-point": 0.0, "spin–orbit": 0.0}}]}], "notes": ["In ωB97M-V the lowest dissociative ionisation here is e⁻ + Zr(OH)4 → Zr(OH)3⁺ + OH + 2 e⁻, at 11.71 eV. It's the lowest in the other methods too.", "In ωB97M-V the lowest dissociative attachment here is e⁻ + Zr(OH)4 → Zr(OH)3 + OH⁻, at 3.68 eV. It's the lowest in the other methods too."]}, "structures": [{"species": "Zr(OH)4", "spin": "singlet", "in_ωB97X-D3(BJ)": {"parts": [{"part": "Zr", "count": 1, "Hirshfeld_charge_e": 0.88}, {"part": "OH", "count": 4, "distances_Å": {"Zr–O": 1.934}, "Hirshfeld_charge_e": -0.22}], "angles_degrees": {"O–Zr–O": [109, 110]}, "zero_point_energy_eV": 1.303, "atoms_Å": "Zr 0.000 0.000 0.000; O -1.914 0.210 -0.185; H -2.833 0.446 -0.118; O 0.750 1.605 0.775; H 1.225 2.265 1.268; O 0.376 -1.508 1.152; H 0.611 -2.355 1.516; O 0.786 -0.305 -1.741; H 1.021 -0.323 -2.662"}}, {"species": "Zr(OH)4⁺", "spin": "doublet", "⟨S²⟩_in_ωB97M-V": 0.77, "starts_relaxed": {"by the learned potential": 34, "by DFT": 3}, "in_ωB97X-D3(BJ)": {"parts": [{"part": "Zr", "count": 1, "Hirshfeld_charge_e": 1.13, "Hirshfeld_spin": -0.03}, {"part": "OH", "count": 2, "distances_Å": {"Zr–O": 2.045}, "Hirshfeld_charge_e": 0.05, "Hirshfeld_spin": 0.52}, {"part": "OH", "count": 2, "distances_Å": {"Zr–O": 1.879}, "Hirshfeld_charge_e": -0.11, "Hirshfeld_spin": 0.0}], "angles_degrees": {"O–Zr–O": [67, 113, 117, 118, 119]}, "zero_point_energy_eV": 1.395, "atoms_Å": "Zr 0.000 0.000 0.000; O -1.552 -0.415 1.266; H -1.914 -1.221 1.664; O 0.106 1.817 -0.468; H 0.190 2.697 -0.841; O 0.428 -1.292 -1.295; H 0.691 -1.842 -2.036; O 0.603 -0.528 1.872; H 0.601 -0.119 2.750"}}], "run_times": ["ωB97X-D3(BJ) relaxations of a neutral species, with its vibrations, and its single points in four functionals and with spin–orbit coupling, and its ions at that structure, its Hartree–Fock orbitals and its dipole in small fields, in PySCF, 3 runs (2 to 9 atoms): 21 to 839 s each on 4 vCPUs (AMD EPYC).", "CCSD(T) in a quadruple-zeta basis, in PySCF, 9 runs (7 to 9 atoms): 53 to 1,221 s each on 16 vCPUs (AMD EPYC).", "search over the ions' shapes, conformers and spins, with the learned potential OrbMol-v2, 2 runs (7 to 9 atoms): 44 to 58 s each on 4 vCPUs (AMD EPYC).", "ωB97X-D3(BJ) relaxations of a cation, with its vibrations, and its single points in four functionals and with spin–orbit coupling, in PySCF, 3 runs (2 to 9 atoms): 16 to 878 s each on 4 vCPUs (AMD EPYC).", "ωB97X-D3(BJ) relaxations of an anion, in PySCF (9 atoms): 1,261 s on 4 vCPUs (AMD EPYC).", "ωB97X-D3(BJ) relaxations of an anion, with its vibrations, and its single points in four functionals and with spin–orbit coupling, in PySCF, 2 runs (2 to 7 atoms): 16 to 953 s each on 4 vCPUs (AMD EPYC).", "CCSD(T) in a quadruple-zeta basis, in PySCF, 3 runs (2 atoms): 8 s each on 4 vCPUs (AMD EPYC)."]}